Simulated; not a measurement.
{"material": "amorphous SiO₂/largely crystalline HfO₂ with an oxide layer of 75% Ac and 25% Ce", "family": "dipole layers between amorphous silica and largely crystalline hafnia", "design": {"dopant": "Ac", "codopant": "Ce", "share": 25}, "added_cations_1e14_per_cm2": {"Ac": 5.44, "Ce": 1.81}, "method": "Learned potentials made this structure. NEP89 quenched the two films, and PET-MAD relaxed them, and then, with every mass set to 25 u, melted the middle of the stack at 5000 K, held it at 3200 K for 4.5 ps, cooled it to 1400 K in 9 ps and then to 100 K, and relaxed it. r²SCAN at 500 eV (PAW, Γ point, dipole correction) then relaxed it for up to 12 steps, towards 0.12 eV/Å. Atoms tagged 0 stayed where the potentials put them, and those tagged 2 moved as one body. The undoped stacks' and crystalline oxides' values were calculated beforehand in the DFT code, with the same PAW files. A threshold shift is the vacuum step of a blank, which is the same stack with a layer of HfO₂, less this stack's.", "check_against_measurements": "This method missed its check: for six elements, differences between mean shifts were 0.32 V off, where 0.25 was allowed and predicting no change gives 0.44. That supports a large change's direction, and not its size. The other quantities are unchecked. No measured shift was compared for Ac. No measured shift was compared for Ce.", "limits": "There is no silicon channel, gate metal or fixed charge, and the layer was put at the interface by hand. The potentials have no explicit long-range electrostatics. PET-MAD's energies favour large dipoles more than r²SCAN's do, so it probably exaggerates differences between layers. The slab's free faces can set its gap. The melt's height is fixed by an assumed volume for each oxide, which the added thickness mostly repeats.", "note": "This is one small glass. Its step scatters from glass to glass by 0.6 to 1.2 V, depending on the layer, so only the mean of many is a prediction. A state's shares are as the DFT code divides it among the atoms, and another division would give other shares.", "zero_of_the_shifts": "The blank only adds HfO₂ to HfO₂, which should shift nothing, yet its vacuum step lies 0.26 ± 0.05 V from that of the stack with no layer, for an unknown cause. So the zero of these shifts is unsure by about that much, and those from the blank were mostly more negative than the measured ones.", "threshold_shift_of_all_cells_V": {"mean": -0.518, "standard_error": 0.067, "cells": 126, "mean_from_the_stack_with_no_layer": -0.249}, "r2SCAN": {"vacuum_step_hafnia_less_silica_eV": -1.01, "slab_gap_eV": 2.111, "highest_filled_state_shares": {"O": 0.92, "Si": 0.01, "Hf": 0.02, "Ac": 0.04, "Ce": 0.01}, "lowest_empty_state_shares": {"O": 0.03, "Si": 0.0, "Hf": 0.0, "Ac": 0.0, "Ce": 0.97}, "threshold_shift_V": -0.408, "largest_force_left_eV_per_angstrom": 0.107, "dopants": {"Ac": {"effective_coordination_number": 5.24, "oxygen_bond_angstrom": 2.525, "share_of_its_oxygens_on_Si": 0.58, "share_of_its_oxygens_on_Hf": 0.38}, "Ce": {"effective_coordination_number": 3.21, "oxygen_bond_angstrom": 2.055, "share_of_its_oxygens_on_Si": 0.29, "share_of_its_oxygens_on_Hf": 0.43}}, "Si_O_Si_bridges": 40, "oxygens_on_one_Si": 16, "O_O_bonds": 0}, "structure_from_the_learned_potentials": {"cell_angstrom": [10.5, 10.5, 30.0], "elements": "O O O O O O Si O O O O O Si Si O O Si O O Si O O Si Si O O O Si O Si Si O O O O O Si O O O Si O O Si Si Si O Si Si Si Si Si O O Si Si O O O O O Si O O Si O O O O O O O Hf O Hf Hf O Hf Hf Hf O Hf O O O O O O O Hf Hf O Hf Hf O O O O Hf O O O Hf O O O O Hf O O O O O Hf O O O Hf Hf Hf O Hf O O O Hf Hf O O O O O O O O O O Hf Hf O O O Hf O O O O Ac Ac Ce O O Ac O O Ce O O O Ac O O Ac O Ac", "tags": "110111010000111101000011111101010110011010100010111110011111100110000001211121212222122121212111212211212112111221112111122221221122122221211122111111111111111111111", "positions_angstrom": [[7.754, 4.339, 11.29], [2.92, 8.172, 13.714], [5.738, 10.232, 6.328], [4.205, 2.905, 9.558], [9.932, 4.427, 12.86], [4.46, 0.362, 10.483], [6.43, 6.566, 7.557], [9.785, 8.726, 11.286], [1.25, 0.537, 7.442], [0.655, 1.933, 5.321], [3.642, 8.702, 6.767], [6.142, 5.999, 9.078], [4.605, 2.004, 13.35], [5.008, 6.572, 10.091], [10.071, 1.284, 9.087], [5.1, 9.102, 15.208], [0.728, 7.141, 7.958], [2.128, 1.566, 9.601], [9.621, 7.134, 5.411], [8.644, 1.46, 8.296], [10.139, 5.967, 7.715], [3.02, 0.403, 5.649], [3.655, 3.834, 10.813], [7.625, 2.062, 13.967], [2.33, 5.672, 16.896], [6.978, 10.012, 11.307], [4.03, 4.017, 15.746], [1.109, 5.338, 15.789], [0.461, 9.756, 5.216], [3.75, 8.232, 15.204], [0.999, 1.764, 8.478], [4.391, 5.248, 10.762], [2.16, 6.698, 7.305], [0.958, 7.437, 9.536], [6.173, 2.113, 11.129], [4.944, 6.432, 6.842], [1.363, 0.512, 5.825], [7.973, 2.426, 9.453], [7.742, 0.504, 14.456], [7.773, 0.113, 8.07], [3.728, 1.366, 9.415], [8.379, 9.39, 5.899], [6.02, 2.55, 13.981], [7.14, 9.61, 6.956], [4.124, 10.233, 6.706], [3.674, 7.267, 7.477], [5.038, 0.504, 12.833], [10.28, 2.947, 6.306], [0.087, 7.418, 10.912], [3.965, 5.472, 16.343], [1.416, 7.439, 13.639], [7.653, 2.752, 11.023], [6.95, 9.554, 18.91], [0.056, 8.493, 7.362], [9.87, 8.713, 5.909], [5.826, 0.556, 11.394], [1.334, 7.216, 12.014], [2.081, 4.016, 10.968], [4.014, 3.065, 12.24], [9.584, 6.153, 10.925], [8.305, 2.084, 12.418], [9.252, 5.818, 6.359], [8.962, 2.128, 6.844], [5.178, 7.668, 11.249], [8.828, 5.296, 12.096], [9.746, 4.379, 5.715], [3.961, 7.389, 9.073], [6.796, 8.162, 7.62], [7.65, 5.815, 6.764], [4.055, 0.388, 8.2], [0.745, 3.134, 7.622], [0.212, 8.294, 14.239], [5.229, 6.626, 23.254], [0.159, 4.39, 18.957], [5.223, 0.374, 19.366], [8.901, 5.656, 19.226], [5.228, 2.742, 24.727], [6.99, 8.188, 20.615], [3.478, 4.038, 24.357], [1.7, 0.415, 19.36], [1.729, 2.743, 24.73], [6.98, 9.289, 24.355], [10.479, 0.259, 22.969], [6.978, 2.788, 22.773], [8.684, 9.373, 20.826], [5.231, 7.994, 24.725], [5.228, 10.435, 24.779], [8.782, 0.339, 17.277], [3.476, 2.788, 22.772], [1.778, 5.65, 19.431], [3.479, 9.289, 24.355], [5.286, 9.402, 20.82], [6.976, 4.038, 24.357], [0.006, 3.071, 20.681], [5.219, 6.912, 21.094], [5.321, 0.608, 17.307], [3.479, 0.26, 22.965], [8.637, 4.142, 20.542], [8.726, 6.625, 23.255], [10.482, 8.039, 22.769], [0.033, 6.983, 18.994], [1.724, 1.701, 21.038], [10.479, 9.286, 24.356], [3.481, 1.774, 19.118], [3.48, 5.511, 22.968], [8.808, 6.862, 21.06], [7.043, 1.655, 19.183], [1.728, 6.624, 23.253], [2.563, 8.626, 16.203], [8.048, 8.166, 15.815], [1.668, 6.883, 21.08], [8.729, 7.994, 24.726], [8.728, 10.435, 24.784], [7.023, 2.882, 20.735], [8.234, 4.645, 17.638], [2.082, 10.225, 11.797], [10.479, 2.786, 22.775], [8.689, 0.312, 19.381], [10.479, 8.274, 20.661], [3.501, 3.077, 20.636], [10.489, 9.645, 19.064], [5.23, 1.375, 23.254], [3.48, 8.038, 22.77], [1.728, 5.184, 24.78], [5.228, 5.184, 24.782], [5.085, 5.79, 19.338], [1.728, 1.375, 23.257], [8.73, 2.744, 24.73], [3.428, 4.474, 19.1], [5.206, 1.661, 21.088], [8.725, 5.184, 24.783], [6.977, 5.511, 22.967], [1.739, 4.219, 20.922], [6.982, 8.039, 22.769], [1.728, 7.993, 24.724], [6.981, 0.263, 22.967], [1.729, 10.434, 24.782], [3.461, 8.393, 20.67], [10.478, 4.038, 24.359], [1.69, 9.434, 20.891], [7.027, 6.666, 19.192], [3.421, 7.009, 19.192], [8.73, 1.376, 23.258], [10.476, 5.511, 22.969], [5.244, 5.702, 17.334], [4.228, 6.662, 15.273], [10.233, 6.045, 16.2], [7.686, 5.758, 15.597], [8.231, 8.864, 12.945], [3.285, 8.911, 11.442], [8.073, 6.306, 13.145], [1.592, 5.934, 14.313], [1.355, 3.25, 13.018], [1.416, 0.725, 17.322], [10.33, 1.722, 19.213], [6.874, 9.893, 16.386], [3.283, 1.78, 14.227], [8.74, 1.626, 21.154], [8.346, 3.099, 14.976], [9.719, 2.694, 16.987], [1.026, 3.718, 15.604], [5.467, 4.154, 20.483], [3.391, 1.872, 16.564], [3.442, 9.793, 19.125], [0.253, 8.797, 16.687]]}, "structure_after_r2SCAN": {"cell_angstrom": [10.5, 10.5, 30.0], "elements": "O O O O O O Si O O O O O Si Si O O Si O O Si O O Si Si O O O Si O Si Si O O O O O Si O O O Si O O Si Si Si O Si Si Si Si Si O O Si Si O O O O O Si O O Si O O O O O O O Hf O Hf Hf O Hf Hf Hf O Hf O O O O O O O Hf Hf O Hf Hf O O O O Hf O O O Hf O O O O Hf O O O O O Hf O O O Hf Hf Hf O Hf O O O Hf Hf O O O O O O O O O O Hf Hf O O O Hf O O O O Ac Ac Ce O O Ac O O Ce O O O Ac O O Ac O Ac", "tags": "110111010000111101000011111101010110011010100010111110011111100110000001211121212222122121212111212211212112111221112111122221221122122221211122111111111111111111111", "positions_angstrom": [[7.716, 4.224, 11.326], [2.831, 8.045, 13.772], [5.738, 10.232, 6.328], [4.185, 2.844, 9.581], [9.86, 4.308, 12.932], [4.366, 0.277, 10.503], [6.43, 6.566, 7.557], [9.779, 8.61, 11.295], [1.25, 0.537, 7.442], [0.655, 1.933, 5.321], [3.642, 8.702, 6.767], [6.142, 5.999, 9.078], [4.557, 1.9, 13.361], [4.981, 6.537, 10.096], [10.071, 1.284, 9.077], [4.926, 9.038, 15.263], [0.728, 7.141, 7.958], [2.099, 1.515, 9.612], [9.621, 7.134, 5.411], [8.644, 1.46, 8.296], [10.139, 5.967, 7.715], [3.02, 0.403, 5.649], [3.637, 3.778, 10.838], [7.564, 1.891, 13.99], [2.288, 5.489, 16.938], [6.891, 9.886, 11.225], [3.972, 3.89, 15.681], [1.06, 5.173, 15.828], [0.461, 9.756, 5.216], [3.625, 8.093, 15.275], [0.999, 1.764, 8.478], [4.37, 5.191, 10.718], [2.16, 6.698, 7.305], [0.94, 7.373, 9.544], [6.131, 1.998, 11.098], [4.944, 6.432, 6.842], [1.363, 0.512, 5.825], [7.96, 2.385, 9.467], [7.659, 0.336, 14.485], [7.773, 0.113, 8.07], [3.696, 1.316, 9.441], [8.379, 9.39, 5.899], [5.978, 2.412, 14.0], [7.14, 9.61, 6.956], [4.124, 10.233, 6.706], [3.674, 7.267, 7.477], [4.994, 0.402, 12.819], [10.28, 2.947, 6.306], [0.072, 7.301, 10.927], [3.905, 5.314, 16.35], [1.347, 7.282, 13.659], [7.61, 2.643, 11.048], [6.892, 9.283, 18.978], [0.056, 8.493, 7.362], [9.87, 8.713, 5.909], [5.767, 0.449, 11.373], [1.322, 7.089, 12.027], [2.065, 3.953, 10.982], [4.017, 3.001, 12.26], [9.584, 6.021, 10.95], [8.234, 1.936, 12.441], [9.252, 5.818, 6.359], [8.962, 2.128, 6.844], [5.11, 7.592, 11.3], [8.799, 5.18, 12.12], [9.746, 4.379, 5.715], [3.961, 7.389, 9.073], [6.796, 8.162, 7.62], [7.65, 5.815, 6.764], [4.055, 0.388, 8.2], [0.745, 3.134, 7.622], [0.113, 8.116, 14.223], [5.193, 6.358, 23.311], [0.122, 4.118, 19.03], [5.186, 0.111, 19.433], [8.861, 5.378, 19.272], [5.192, 2.474, 24.784], [6.945, 7.915, 20.664], [3.442, 3.77, 24.414], [1.663, 0.157, 19.392], [1.693, 2.474, 24.787], [6.944, 9.021, 24.412], [10.443, -0.009, 23.026], [6.942, 2.52, 22.83], [8.639, 9.096, 20.883], [5.195, 7.726, 24.782], [5.192, 10.166, 24.836], [8.729, 0.059, 17.335], [3.441, 2.519, 22.83], [1.74, 5.387, 19.478], [3.443, 9.02, 24.412], [5.25, 9.133, 20.897], [6.94, 3.77, 24.414], [-0.028, 2.804, 20.734], [5.181, 6.631, 21.155], [5.304, 0.411, 17.389], [3.443, -0.008, 23.023], [8.592, 3.866, 20.594], [8.691, 6.356, 23.312], [10.446, 7.771, 22.826], [-0.014, 6.715, 19.057], [1.684, 1.431, 21.09], [10.443, 9.018, 24.413], [3.456, 1.512, 19.177], [3.444, 5.243, 23.025], [8.771, 6.586, 21.132], [7.017, 1.396, 19.246], [1.692, 6.356, 23.31], [2.413, 8.388, 16.269], [7.924, 7.995, 15.82], [1.632, 6.611, 21.144], [8.693, 7.725, 24.783], [8.692, 10.167, 24.841], [6.99, 2.613, 20.791], [8.211, 4.4, 17.68], [2.003, 10.14, 11.877], [10.444, 2.518, 22.832], [8.644, 0.038, 19.436], [10.441, 8.004, 20.71], [3.471, 2.816, 20.678], [10.451, 9.387, 19.132], [5.194, 1.107, 23.312], [3.444, 7.769, 22.828], [1.692, 4.916, 24.838], [5.192, 4.916, 24.839], [5.046, 5.523, 19.372], [1.692, 1.106, 23.314], [8.694, 2.476, 24.787], [3.382, 4.204, 19.14], [5.175, 1.388, 21.157], [8.689, 4.916, 24.84], [6.941, 5.242, 23.025], [1.711, 3.952, 20.976], [6.946, 7.771, 22.827], [1.692, 7.725, 24.781], [6.945, -0.006, 23.024], [1.694, 10.166, 24.84], [3.424, 8.128, 20.725], [10.442, 3.77, 24.416], [1.651, 9.162, 20.945], [6.99, 6.395, 19.253], [3.39, 6.744, 19.259], [8.695, 1.108, 23.315], [10.44, 5.242, 23.026], [5.165, 5.474, 17.379], [4.179, 6.55, 15.338], [10.191, 5.894, 16.249], [7.674, 5.473, 15.554], [8.139, 8.721, 12.905], [3.227, 8.849, 11.54], [8.004, 6.189, 13.133], [1.536, 5.783, 14.348], [1.336, 3.127, 13.04], [1.377, 0.574, 17.401], [10.262, 1.457, 19.288], [6.777, 9.679, 16.418], [3.237, 1.645, 14.23], [8.694, 1.346, 21.227], [8.294, 2.901, 15.025], [9.701, 2.438, 17.042], [0.975, 3.554, 15.653], [5.433, 3.87, 20.503], [3.367, 1.752, 16.615], [3.416, 9.529, 19.196], [0.075, 8.552, 16.707]]}, "run_times": ["melt and quench of 2 cells with the learned potential PET-MAD, 64 runs (165 atoms): 2,107 to 7,137 s each on 4 vCPUs (AMD EPYC, Intel Xeon).", "r²SCAN relaxation, 128 runs (165 atoms): 450 to 18,720 s each on 16 vCPUs (AMD EPYC, Intel Xeon).", "HSE06 single point, 4 runs (165 atoms): 809 to 3,202 s each on 16 vCPUs (AMD EPYC, Intel Xeon)."]}